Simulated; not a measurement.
{"formula": "VMoRuPt", "space_group": "Pmmm", "property": "optical response and colour of a metal", "method": {"name": "r²SCAN", "program": "dft", "known_error": "In our tests on 21 metals, its reflectance near 633 nm missed the measured one by 4 percentage points in the median, but by 19 to 28 in copper, TiN and AuAl₂, and in an earlier test by 38 in VN."}, "notes": ["The spectrum is that of independent particles, without local fields or spin–orbit coupling. The free electrons' damping isn't calculated, but taken as 0.1 eV. The transitions between bands are smeared by 0.1 eV, and their lifetimes, which would smooth peaks and dips, are left out.", "A reflectance is a flat surface's at normal incidence, and the colour is that of its mirror reflection in daylight. They and ε are means over polarisations. The film is free-standing and has that mean ε, and the sunlight is AM1.5G. The sphere is far smaller than the wavelength, and a value for a range is a mean over photon energy.", "The lowest plasmon is taken as the first energy at which ε₁ rises through zero with an ε₂ under 2, or under 5 if that zero is sharp. The strongest peak of energy loss can lie far higher. Over 8 eV ε₁ often grazes zero, so the plasmon can be many eV wide, and another zero could have counted. Its energy hasn't been tested against measurement."], "structure": {"cell": {"a": 3.808, "b": 3.815, "c": 3.928}, "sites": [["V", "1a", 0, 0, 0], ["Mo", "1d", 0.5, 0, 0.5], ["Ru", "1g", 0, 0.5, 0.5], ["Pt", "1f", 0.5, 0.5, 0]], "relaxed_in": "r²SCAN", "starting_structure": "a calculated one from the Alexandria database"}, "values": {"unscreened_plasma_energy_of_free_electrons_eV": 6.81, "least_unscreened_plasma_energy_over_polarisations_eV": 6.56, "polarisation_of_plasmon_and_onset": "none, as they are those of the mean ε", "lowest_plasmon_eV": 12.83, "interband_onset_eV": null, "reflectance_percent": {"450 nm": 63, "550 nm": 63, "633 nm": 65, "650 nm": 65}, "permittivity_at_633_nm": {"ε1": -2.5, "ε2": 38}, "interband_ε2": {"0.5 eV": 66, "0.75 eV": 39, "1 eV": 33, "1.25 eV": 37, "1.5 eV": 42, "2 eV": 37, "3 eV": 27, "5 eV": 8.8}, "plasmonic_quality_−ε1/ε2_at_633_nm": 0.06, "colour_CIELAB": {"L*": 84, "a*": 1, "b*": 0, "C*": 1}, "sunlight_absorbed_by_an_opaque_piece_percent": 33, "daylight_through_a_10_nm_film_percent": 11, "width_of_hyperbolic_range_eV": 0.0, "absorption_of_a_small_sphere_in_water_um2_per_um3": {"400 to 700 nm": 8.1, "700 to 1350 nm": 3.5}, "mean_interband_ε2_from_800_to_2500_nm": 40}, "ground_state": {"method": "r²SCAN", "program": "dft", "energy_above_hull_meV_per_atom": 61, "magnetic_order": "none"}, "notes_on_the_results": {"notes": ["The free electrons' plasma energy is 6.81 eV (6.6 along a, 6.9 along b and 7.0 along c). The mean ε₁ first rises through zero at 1.21 eV, but with an ε₂ of 38 that is too damped to count as a plasmon. The lowest zero that is sharp, or has little loss, is the plasmon at 12.83 eV.", "Up to 8 eV, the mean ε₂ of the transitions between bands has a local peak of 42 at 1.5 eV. It is already over 1 at 0.3 eV, the lowest energy that is looked at, so no onset is given. A clear window, in which it stays under 1 just above the plasmon, is looked for only where the plasmon lies under 5 eV.", "At 633 nm, by axis, ε is −5.7 + 38i along a, 2.1 + 38i along b and −3.8 + 38i along c. Depending on the polarisation, it reflects 66% along a, 62% along b and 65% along c, a contrast of 3 points by the unrounded values.", "The absorption of a small sphere of it in water has no strong, clear peak between 0.5 and 5 eV, but rises to 48 μm² per μm³ by 5 eV. The sphere's plasmon needs ε₁ near −3.5 and a small ε₂.", "From 1.39 eV to 2.01 eV, ε₁ is negative for one polarisation and positive for another, and that is the widest of several such stretches. But to count as hyperbolic it has to be larger in size than ε₂ in both, and no such range is 0.05 eV wide. Within that stretch it comes nearest at 1.83 eV, where ε is −5.6 + 42i along a, 4.7 + 36i along b and −4.2 + 42i along c."]}, "run_times": {"this_property": ["r²SCAN single point with independent-particle optics (4 atoms, 1,024 k-points, 71 bands, k·p interpolation between the k-points): 69 s on 4 vCPUs (AMD EPYC)."]}}